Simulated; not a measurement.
{"step": "CCCC* → CCC* + C*", "face": "TaSi₂(10-12)", "about": "Part of a survey of atoms and small clusters of C, B, Si and P, some with N or O, which a precursor or co-reactant might leave in the thermal atomic layer deposition of TaSi2 on itself. The slab was cut from the crystal at rev-vdW-DF2's lattice (a = 4.800, c = 6.586 Å), and is 7.6 Å thick, with its lowest 52% of atoms held and Si outermost. In rev-vdW-DF2 it had the lowest surface energy of 24 endings of 6 low-index faces that aren't polar, each in its smallest cell, at chemical potentials midway between those of the film's equilibria with its two neighbouring solids. In rev-vdW-DF2's tests of this slab with Cl, CO and an adatom, a finer k-mesh than the energies' moved an energy of adsorption by up to 0.009 eV (0.6%), a wider cell (where the site was the same) by 0.01 eV (0.7%), and more held layers by 0.06 eV (3.8%), where the percentages are of those energies' mean size.", "method": "Plane-wave PAW DFT in our DFT code. rev-vdW-DF2 made the structures and vibrations, from starts that learned potentials proposed, and r²SCAN+rVV10, optB88-vdW and RPBE are single points on those structures. optB88-vdW is close kin to rev-vdW-DF2, so their agreement shows little, and RPBE has no dispersion, so it binds large fragments too weakly. A star marks what is adsorbed. Each fragment is alone in its cell on a clean face, where a film that grows is crowded and rough. Energies are electronic, with no zero-point energy unless they say so. The slab is Ta27Si60, with its lowest 45 atoms held, in a cell of 1.53 nm² by 22.5 Å, with a dipole correction. Its k-mesh is 2×2 shifted for structures and 3×3 shifted for energies, which are extrapolated from a Gaussian smearing of 0.2 eV. Each energy had a search for lower electronic states. rev-vdW-DF2's also tested for a magnet, and the other methods have spin only where it found one. Wavenumbers are with the slab held still, so by the reduced mass the stretch of a bond to one of its atoms is too low, by up to about half where that atom is much the lighter. Reactants and products are each at their lowest found, and apart, from runs that aren't among those timed here. Atoms count as bonded within 1.22 times the sum of their covalent radii plus 0.1 Å, and hollows of different stacking aren't told apart.", "search": "The learned potential PET-MAD began 18 scans and 40 guesses with the bonds half made, and refined the lowest, which it also tried at 24 other places. Another learned potential climbed from 32 copies of the lowest tops. DFT tried 3 of the lowest paths, and a lower one may exist. Moves between sites and conformers are taken to be faster than the step. One calculator jumped between all these structures, which is the likely cause of any warning on its trajectory's energy.", "known_errors": ["Against 15 barriers of small molecules on Ru, Rh, Ir and NiAl, derived from measurements (three are those of functionals that match molecular beams, one of them RPBE), the mean absolute error was 0.41 eV (46% of the mean size) in rev-vdW-DF2, 0.50 (55%) in r²SCAN+rVV10, 0.35 (39%) in optB88-vdW and 0.16 (18%) in RPBE. On average rev-vdW-DF2 put the 7 from the gas 0.56 eV (77%) too low, the 5 splittings on the surface 0.29 eV (31%) too low and the 3 recombinations 0.28 eV (22%) too high. In rev-vdW-DF2, 29 differences between them of over 0.2 eV (0.87 on average) were 58% off, and 86% had the right sign. So rev-vdW-DF2 missed our pass mark (0.2 eV and 25%, with differences under 50% off and 85% right in sign). RPBE met it. Trends between faces are barely tested. No measured case had a halogen, a precursor or a large ligand, or was on Mo or a silicide.", "No measured case had B, Si, P, a bare cluster or a C–C scission, and the error in an energy of formation grows with each atom.", "A random 162 steps were searched again on PET-MAD alone, about three times as hard and from another seed. In rev-vdW-DF2 its top was over 0.1 eV lower (about 14% of a typical barrier) in 24, and that much higher in 11. Only 10 of the lower ones were converged saddles that lead to the products, and those were at most 0.5 eV lower.", "As a test of the program alone, VASP made r²SCAN+rVV10 single points on the same structures for 1099 steps of smaller fragments without spin. Its barriers differed from our DFT code's by a mean 0.004 eV (0.6% of their mean size), and by at most 0.03."], "outcome": "The top is a saddle that was converged on DFT's forces, with a negative curvature along its mode. DFT relaxations from its two sides gave the structures before and after it. Those could stop at 0.05 eV/Å, so either may be a shelf and no true minimum.", "top_above_the_reactants_eV": {"rev-vdW-DF2": 1.67, "r²SCAN+rVV10": 1.78, "optB88-vdW": 1.61, "RPBE": 1.7, "range": "0.17 eV, 10% of their mean size (0.17 eV without RPBE)"}, "reaction_energy_eV": {"rev-vdW-DF2": 0.56, "r²SCAN+rVV10": 0.61, "optB88-vdW": 0.45, "RPBE": 0.6, "range": "0.16 eV, 29% of their mean size (0.16 eV without RPBE)", "signs": "agree"}, "rates": {"about": "By transition-state theory, at kT/h over the highest in free energy of the top and the two sides, with no tunnelling, diffusion or count of equivalent paths. Where two fragments meet, a constant is per site, and is to be multiplied by both coverages. The adsorbate's atoms vibrate harmonically on a rigid slab, with imaginary modes and those under 50 cm⁻¹ raised to that, which understates the entropy of what is loosely bound.", "°C": [200, 300, 400], "forward": {"rev-vdW-DF2_zero_point_change_to_the_top_eV": -0.08, "rev-vdW-DF2_prefactor_over_the_top_at_300_°C_per_s": "1.5e+13", "log10_rate_constant_per_s": {"rev-vdW-DF2": [-3.9, -0.9, 1.3], "r²SCAN+rVV10": [-5.0, -1.8, 0.5], "optB88-vdW": [-3.2, -0.3, 1.8], "RPBE": [-4.2, -1.1, 1.1], "range": [1.8, 1.5, 1.3], "range_without_RPBE": [1.8, 1.5, 1.3]}}, "backward": {"rev-vdW-DF2_zero_point_change_to_the_top_eV": 0.0, "rev-vdW-DF2_prefactor_over_the_top_at_300_°C_per_s": "4.2e+12", "log10_rate_constant_per_s": {"rev-vdW-DF2": [0.8, 2.9, 4.3], "r²SCAN+rVV10": [0.2, 2.4, 3.9], "optB88-vdW": [0.3, 2.5, 4.0], "RPBE": [0.9, 3.0, 4.4], "range": [0.7, 0.6, 0.5], "range_without_RPBE": [0.6, 0.5, 0.4]}}}, "in_rev-vdW-DF2": {"apart": {"CCCC*": "C to 2 Si and 1 Ta (×2); C to 1 Si and 1 Ta; C to 2 Ta", "C*": "C to 1 Si and 2 Ta", "CCC*": "C to 2 Si and 1 Ta; C to 1 Ta; C to 1 Si and 2 Ta"}, "along_the_path": {"before": {"eV_against_the_top_on_the_structures_mesh": -1.67, "parting_C1–C2_Å": 1.44, "bonded": "C to 2 Si and 1 Ta (×2); C to 1 Si and 1 Ta; C to 2 Ta"}, "top": {"eV_against_the_top_on_the_structures_mesh": 0.0, "parting_C1–C2_Å": 1.91, "bonded": "C to 3 Si and 1 Ta; C to 1 Si and 2 Ta; C to 2 Ta; C to 2 Si and 1 Ta"}, "after": {"eV_against_the_top_on_the_structures_mesh": -1.46, "parting_C1–C2_Å": 2.74, "bonded": "C to 3 Si and 1 Ta; C to 1 Si and 2 Ta; C to 2 Ta; C to 2 Si and 1 Ta"}}, "at_the_top": {"bonds_to_the_slab_Å": {"C1–Si(s)": [1.86, 1.92, 2.06], "C1–Ta(s)": [2.34], "C2–Si(s)": [1.78], "C2–Ta(s)": [2.29, 2.67], "C3–Ta(s)": [2.3, 2.38], "C4–Si(s)": [1.83, 1.92], "C4–Ta(s)": [2.37]}, "own_bonds_Å": {"C1–C2": 1.91, "C2–C3": 1.37, "C3–C4": 1.44}, "bader_charge_e": -4.83, "bader_charges_e": {"C1": -1.95, "C2": -1.02, "C3": -0.35, "C4": -1.52}, "work_function_eV": {"clean": 4.94, "with_it": 4.85}, "d_band_centre_of_the_bonded_atoms_when_clean_eV": 0.59, "largest_move_of_a_slab_atom_Å": 1.08, "wavenumbers_cm-1": "427i 360 385 416 452 474 540 587 708 787 1121 1414", "structure_Å": "C1 0.00 0.00 0.26; C2 1.88 -0.34 0.31; C3 2.54 0.86 0.24; C4 1.74 2.07 0.22; Ta(s) 1.21 0.68 -1.62; Si(s) -1.51 -0.52 -0.70; Si(s) 0.93 -1.82 0.06; Si(s) -0.16 1.91 0.40; Ta(s) 4.16 -0.28 -1.09; Si(s) 2.24 3.60 -0.65"}}, "notes_on_the_results": {"doubts": ["C* moves an atom of the slab by 0.83 Å, so it doesn't simply lie on the face as that was cut.", "CCC* moves an atom of the slab by 0.9 Å, so it doesn't simply lie on the face as that was cut.", "The top moves an atom of the slab by 1.08 Å, so it doesn't simply lie on the face as that was cut.", "The minimum just after the top lies 0.32 eV below the products apart, so the way back from there is that much higher."]}, "run_times": ["a search for a fragment's poses with the learned potential PET-MAD (91 atoms): 906 s on 16 vCPUs (Intel Xeon).", "a search for a step's saddles with the learned potential PET-MAD (91 atoms): 643 s on 16 vCPUs (AMD EPYC).", "rev-vdW-DF2 search for a saddle and its ends in our DFT code, with the learned potential PET-MAD choosing the steps, 2 runs (91 atoms): 743 to 856 s each on 16 vCPUs (AMD EPYC).", "rev-vdW-DF2 relaxation of a slab in our DFT code (87 atoms): 36 s on 16 vCPUs (AMD EPYC).", "rev-vdW-DF2 single point on a slab in our DFT code, with a search for lower electronic states, 3 runs (87 to 91 atoms): 24 to 550 s each on 16 vCPUs (AMD EPYC, Intel Xeon).", "r²SCAN+rVV10 single point on a slab in our DFT code, with a search for lower electronic states, 2 runs (87 to 91 atoms): 109 to 199 s each on 16 vCPUs (AMD EPYC).", "optB88-vdW single point on a slab in our DFT code, with a search for lower electronic states, 2 runs (87 to 91 atoms): 45 to 62 s each on 16 vCPUs (AMD EPYC).", "RPBE single point on a slab in our DFT code, with a search for lower electronic states, 2 runs (87 to 91 atoms): 39 to 133 s each on 16 vCPUs (AMD EPYC, Intel Xeon).", "searches for saddles and their ends with a learned potential, and not DFT (91 atoms): 13 s on one shared H100.", "rev-vdW-DF2 force constants of an adsorbate by finite differences in our DFT code (91 atoms): 511 s on 16 vCPUs (AMD EPYC)."]}